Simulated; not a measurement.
{"material": "Pm-3m RuAl(100) on C2/m CoGe(110)", "family": "joints between two conductors", "design": {"substrate": "CoGe", "film": "RuAl", "fit": 1}, "method": "One abrupt interface between two stoichiometric slabs in vacuum, at 0 K, with the film strained to the substrate. Indices are on the axes of each space group's standard setting. Each crystal was relaxed beforehand in r²SCAN+rVV10 in VASP. The learned potential PET-MAD ranked its faces and endings, and with D3 chose the arrangement, and but for magnetic metals and some other magnets set the film's thinning and inner displacements and each slab's far face, which DFT holds as they are. r²SCAN+rVV10 in our DFT code (PAW, 480 eV, dipole correction) relaxed up to 6 Å on each side of the interface, and the same atoms of each slab alone, for up to three pairs of endings. The values are those of the pair with the highest work of separation less the cost of its two cuts, which is the potential's less what the bare slabs gain in DFT.", "check_against_measurements": {"summary": "The works were compared with published values for 30 pairs. The 6 pairs of solid elements, whose values rest on estimated surface energies, were 0.27 J/m² off (root mean square), but the 24 of a metal on a carbide, nitride or boride, mostly measured as liquid drops and then raised by 28% (the median by which the solid metals' calculated surface energies exceed their liquids' measured surface tensions), were 1.3 J/m² too high on average, and their differences hardly beat predicting none (1.15 against 1.26 J/m²). The work functions of 41 faces, nearly all of elements, were 0.31 eV off, and 0.11 eV too low on average. Works between other compounds, and the distance, are unchecked. About a fifth of the library was added after this comparison: most of its magnets, ordered alloys and semimetals, every crystal of over 24 atoms, and those with Pr, Nd or a noble gas.", "properties": {"work of separation": {"bar": "missed, with an error in a change of 1.18 J/m², against a bar of 0.45 and 1.44 for predicting no change", "least_change_taken_as_resolved": "1.45 J/m²"}, "contact potential": {"bar": "missed, with an error in a change of 0.41 eV, against a bar of 0.30 and 0.82 for predicting no change", "least_change_taken_as_resolved": "0.45 eV"}}}, "warnings": ["Nothing tests how far the two crystals would react in time, or whether this interface could be grown. Other faces, endings or oxygen contents can give very different values."], "substrate": {"formula": "CoGe", "space_group": "C2/m", "lattice_lengths_A": [11.555, 3.704, 4.861], "face": "(110)", "cells_in_the_ending": 1, "outer_planes_before_relaxing": "CoGe, Co₂ at 0.7 Å, CoGe at 1.4 Å, Ge at 2.2 Å", "on_the_relaxed_bare_face": "each element's outermost atom lies at a depth of 0.0 Å for Ge and 0.1 Å for Co", "bare_work_function_eV": 4.89}, "film": {"formula": "RuAl", "space_group": "Pm-3m", "lattice_lengths_A": [2.979, 2.979, 2.979], "face": "(100)", "cells_in_the_ending": 1, "outer_planes_before_relaxing": "Ru, Al at 1.5 Å, Ru at 3.0 Å", "on_the_relaxed_bare_face": "each element's outermost atom lies at a depth of 0.0 Å for Ru and 1.5 Å for Al", "note": "The lattice lengths are the unstrained crystal's, and the bare levels the strained film's.", "bare_work_function_eV": 4.48}, "fit": "10 cells of RuAl(100) on 3 of CoGe(110), with [011] along [1-1-2], in 87.4 Å² and 176 atoms; the film is strained by +0.6% and −2.1% in the plane and +0.9% along its normal", "values": {"work_of_separation_J_per_m2": 4.9, "shortest_distance_across_A": 2.34, "contact_potential_eV": -0.42}, "standard_errors": {"work_of_separation_J_per_m2": 0.08, "contact_potential_eV": 0.01}, "definitions": {"work_of_separation_J_per_m2": "The energy to part the interface into two relaxed slabs, with the film still strained.", "shortest_distance_across_A": "The shortest distance between an atom of the substrate and one of the film.", "contact_potential_eV": "The film's work function less the substrate's, on the bare faces that join.", "standard_errors": "Rough allowances for tied endings, a field in a slab, charge in r²SCAN's bands or a semimetal's gap on the k-mesh. They aren't statistical, and leave out the method's own error."}, "search": ["the learned potential PET-MAD, with D3's dispersion, relaxed 48 placings of 6 pairs of endings, and has a work of separation of 4.96 J/m² for this one", "CoGe ends, before relaxing and in one cell of its face, in CoGe, Co₂ at 0.7 Å, CoGe at 1.4 Å, Ge at 2.2 Å", "RuAl ends, before relaxing and in one cell of its face, in Ru, Al at 1.5 Å, Ru at 3.0 Å"], "other_endings": ["in the same DFT with CoGe ending in Ge, CoGe at 0.8 Å, Co₂ at 1.5 Å, CoGe at 2.2 Å, which ranks 0.14 J/m² behind: contact potential −0.43 eV and work of separation 4.74 J/m², with a bare work function of 4.90 eV for CoGe and Ru–Ge nearest across (its joined cell's furthest atom, of Ge, moved 1.12 Å)", "in the same DFT with CoGe ending in Ge, Ge at 0.5 Å, CoGe at 1.3 Å, Co₂ at 2.0 Å, which ranks 0.41 J/m² behind: contact potential −0.46 eV and work of separation 4.50 J/m², with a bare work function of 4.94 eV for CoGe and Ru–Ge nearest across (its joined cell's furthest atom, of Ge, moved 1.04 Å)", "another pair of endings ties with the first, in this ranking or in the potential's alone, so its values could have come first"], "bonding": "shortest distance across 2.34 Å (Ru–Ge, the film's atom first); contacts within 1.17 times their covalent radii and 0.7 Å of both atoms' shortest: Ru–Ge 12.6 per nm² at 2.34–2.78 Å, Ru–Co 34.3 per nm² at 2.37–2.91 Å, Al–Co 1.1 per nm² at 2.88 Å", "structure": {"cell_A": [[-5.822, 5.99, 0.0], [-8.762, -5.99, 0.0], [0.0, 0.0, 38.4]], "symbols": "Ge Ge Co Ge Co Co Ge Co Ge Ge Co Ge Co Co Ge Co Ge Ge Co Ge Co Co Ge Co Ge Ge Co Ge Co Co Ge Co Ge Ge Co Ge Co Co Ge Co Ge Ge Co Ge Co Co Ge Co Ge Ge Co Ge Co Co Ge Co Ge Ge Co Ge Co Co Ge Co Ge Ge Co Ge Co Co Ge Co Ge Ge Co Ge Co Co Ge Co Ge Ge Co Ge Co Co Ge Co Ge Ge Co Ge Co Co Ge Co Al Ru Al Ru Al Ru Al Ru Al Ru Al Ru Al Ru Al Ru Al Ru Al Ru Al Ru Al Ru Al Ru Al Ru Al Ru Al Ru Al Ru Al Ru Al Ru Al Ru Al Ru Al Ru Al Ru Al Ru Al Ru Al Ru Al Ru Al Ru Al Ru Al Ru Al Ru Al Ru Al Ru Al Ru Al Ru Al Ru Al Ru Al Ru Al Ru Al Ru", "substrate_atoms": 96, "positions_from_the_learned_potential_A": [[-9.47, 2.85, 6.74], [-7.47, 0.93, 7.29], [-3.58, -1.21, 8.14], [-6.99, 4.61, 8.29], [-5.84, 2.55, 8.7], [-8.22, 2.61, 8.76], [-9.44, 0.63, 9.45], [-6.99, 0.48, 9.58], [-3.65, -2.15, 10.3], [-7.04, 2.43, 10.79], [-3.66, -0.17, 11.61], [-1.24, -0.3, 11.7], [-5.82, 3.7, 12.32], [-8.25, 3.7, 12.32], [-9.45, 1.71, 12.96], [-7.03, 1.57, 13.01], [-3.63, -0.96, 13.83], [-7.06, 3.52, 14.32], [-8.49, 1.0, 15.15], [-6.11, 0.87, 15.21], [-5.81, 4.88, 15.79], [-2.43, -1.11, 15.81], [-9.41, 2.84, 16.49], [-7.03, 2.8, 16.66], [-8.5, 0.09, 17.33], [-7.02, 5.09, 17.72], [-8.57, 1.94, 18.74], [-6.17, 1.8, 18.66], [-9.73, -0.14, 19.31], [-7.35, -0.14, 19.36], [-3.49, -2.12, 19.69], [-7.03, 3.81, 19.49], [-4.61, 2.85, 6.74], [-2.61, 0.93, 7.29], [-13.3, -1.21, 8.14], [-10.89, -1.38, 8.29], [-9.74, -3.44, 8.7], [-3.36, 2.61, 8.76], [-4.57, 0.63, 9.45], [-2.13, 0.48, 9.58], [-4.61, 3.84, 10.3], [-10.94, -3.56, 10.79], [-13.39, -0.17, 11.61], [-10.96, -0.3, 11.7], [-9.72, -2.29, 12.32], [-12.15, -2.29, 12.32], [-4.59, 1.71, 12.96], [-2.17, 1.57, 13.01], [-13.35, -0.96, 13.83], [-10.96, -2.48, 14.32], [-3.69, 1.0, 15.16], [-1.24, 0.87, 15.15], [-9.72, -1.15, 15.8], [-12.16, -1.13, 15.81], [-4.6, 2.87, 16.44], [-10.92, -3.28, 16.53], [-3.67, 0.09, 17.39], [-10.99, -1.3, 17.8], [-3.74, 2.05, 18.54], [-10.06, -4.05, 18.64], [-4.91, 0.01, 19.38], [-2.51, 0.1, 19.66], [-4.75, 3.84, 19.64], [-11.2, -2.27, 19.89], [-8.51, -3.14, 6.74], [-12.33, 0.93, 7.29], [-8.44, -1.21, 8.14], [-6.03, -1.38, 8.29], [-10.7, 2.55, 8.7], [-7.26, -3.38, 8.76], [-8.47, -5.36, 9.45], [-11.86, 0.48, 9.58], [-8.51, -2.15, 10.3], [-6.08, -3.56, 10.79], [-8.53, -0.17, 11.61], [-6.1, -0.3, 11.7], [-4.86, -2.29, 12.32], [-7.29, -2.29, 12.32], [-8.49, -4.28, 12.96], [-11.89, 1.57, 13.01], [-8.49, -0.96, 13.83], [-6.09, -2.48, 14.32], [-7.55, -4.98, 15.15], [-10.94, 0.85, 15.17], [-4.86, -1.17, 15.82], [-7.28, -1.16, 15.82], [-8.48, -3.14, 16.46], [-6.03, -3.31, 16.53], [-13.33, 0.18, 17.39], [-6.09, -1.35, 17.83], [-7.54, -3.85, 18.62], [-10.96, 1.84, 18.66], [-8.75, -5.86, 19.62], [-12.15, 0.02, 19.44], [-8.52, -2.22, 20.01], [-5.87, -2.26, 19.95], [-5.63, 3.5, 31.66], [-7.08, 5.0, 30.37], [-5.63, 3.5, 28.82], [-7.08, 5.0, 27.36], [-5.63, 3.5, 25.88], [-7.08, 4.96, 24.36], [-5.61, 3.38, 22.81], [-7.06, 5.04, 21.52], [-11.47, 0.51, 31.66], [-7.1, -3.99, 30.37], [-11.47, 0.5, 28.82], [-7.1, -3.99, 27.36], [-11.47, 0.5, 25.87], [-7.1, -3.97, 24.38], [-11.46, 0.58, 22.94], [-7.16, -4.18, 21.15], [-11.47, -2.49, 31.66], [-12.93, -1.0, 30.37], [-11.47, -2.49, 28.82], [-12.93, -0.99, 27.36], [-11.47, -2.49, 25.88], [-12.92, -1.02, 24.38], [-11.48, -2.58, 22.84], [-12.93, -0.91, 21.56], [-2.72, 0.51, 31.66], [-4.17, 2.0, 30.37], [-2.72, 0.5, 28.82], [-4.17, 2.0, 27.36], [-2.71, 0.49, 25.86], [-4.16, 2.01, 24.38], [-2.7, 0.57, 22.94], [-4.03, 1.85, 21.11], [-8.55, 0.51, 31.66], [-10.0, 2.0, 30.37], [-8.55, 0.5, 28.82], [-10.01, 2.0, 27.36], [-8.55, 0.5, 25.86], [-10.01, 2.02, 24.37], [-8.57, 0.58, 22.94], [-10.04, 1.9, 21.15], [-8.55, -2.49, 31.66], [-10.01, -1.0, 30.37], [-8.55, -2.49, 28.82], [-10.01, -0.99, 27.36], [-8.55, -2.48, 25.88], [-10.01, -1.0, 24.38], [-8.55, -2.55, 22.88], [-10.05, -0.95, 21.55], [-8.56, -5.48, 31.66], [-10.02, -3.99, 30.37], [-8.56, -5.49, 28.82], [-10.02, -3.99, 27.36], [-8.56, -5.5, 25.86], [-10.01, -3.97, 24.38], [-8.56, -5.44, 22.97], [-9.99, -4.12, 21.25], [-5.63, 0.51, 31.66], [-7.09, 2.0, 30.37], [-5.63, 0.5, 28.82], [-7.09, 2.0, 27.36], [-5.63, 0.5, 25.86], [-7.09, 2.02, 24.37], [-5.62, 0.63, 22.92], [-7.15, 1.87, 21.2], [-5.64, -2.49, 31.66], [-7.09, -1.0, 30.37], [-5.64, -2.49, 28.82], [-7.09, -0.99, 27.36], [-5.64, -2.48, 25.88], [-7.08, -1.0, 24.37], [-5.64, -2.62, 22.8], [-7.05, -0.91, 21.58], [-8.54, 3.5, 31.66], [-4.18, -1.0, 30.37], [-8.54, 3.5, 28.82], [-4.18, -0.99, 27.36], [-8.55, 3.5, 25.87], [-4.19, -1.01, 24.36], [-8.56, 3.4, 22.81], [-4.19, -0.91, 21.56]], "relaxed_positions_A": [[-9.47, 2.85, 6.74], [-7.47, 0.93, 7.29], [-3.58, -1.21, 8.14], [-6.99, 4.61, 8.29], [-5.84, 2.55, 8.7], [-8.22, 2.61, 8.76], [-9.44, 0.63, 9.45], [-6.99, 0.48, 9.58], [-3.65, -2.15, 10.3], [-7.04, 2.43, 10.79], [-3.66, -0.17, 11.61], [-1.24, -0.3, 11.7], [-5.82, 3.7, 12.32], [-8.25, 3.7, 12.32], [-9.45, 1.71, 12.96], [-7.03, 1.57, 13.01], [-3.63, -0.96, 13.83], [-7.06, 3.52, 14.32], [-8.49, 0.99, 15.16], [-6.1, 0.86, 15.21], [-5.82, 4.87, 15.81], [-2.44, -1.13, 15.83], [-9.42, 2.83, 16.49], [-7.04, 2.78, 16.66], [-8.5, 0.09, 17.35], [-7.03, 5.03, 17.75], [-8.58, 1.94, 18.76], [-6.18, 1.8, 18.67], [-9.73, -0.13, 19.33], [-7.34, -0.13, 19.4], [-3.51, -2.13, 19.72], [-7.04, 3.78, 19.55], [-4.61, 2.85, 6.74], [-2.61, 0.93, 7.29], [-13.3, -1.21, 8.14], [-10.89, -1.38, 8.29], [-9.74, -3.44, 8.7], [-3.36, 2.61, 8.76], [-4.57, 0.63, 9.45], [-2.13, 0.48, 9.58], [-4.61, 3.84, 10.3], [-10.94, -3.56, 10.79], [-13.39, -0.17, 11.61], [-10.96, -0.3, 11.7], [-9.72, -2.29, 12.32], [-12.15, -2.29, 12.32], [-4.59, 1.71, 12.96], [-2.17, 1.57, 13.01], [-13.35, -0.96, 13.83], [-10.96, -2.48, 14.32], [-3.67, 0.99, 15.16], [-1.24, 0.86, 15.15], [-9.73, -1.15, 15.81], [-12.16, -1.15, 15.84], [-4.6, 2.85, 16.45], [-10.91, -3.27, 16.53], [-3.64, 0.12, 17.39], [-10.98, -1.29, 17.81], [-3.72, 2.06, 18.58], [-10.06, -4.04, 18.68], [-4.89, 0.01, 19.36], [-2.49, 0.08, 19.69], [-4.75, 3.82, 19.69], [-11.16, -2.24, 19.91], [-8.51, -3.14, 6.74], [-12.33, 0.93, 7.29], [-8.44, -1.21, 8.14], [-6.03, -1.38, 8.29], [-10.7, 2.55, 8.7], [-7.26, -3.38, 8.76], [-8.47, -5.36, 9.45], [-11.86, 0.48, 9.58], [-8.51, -2.15, 10.3], [-6.08, -3.56, 10.79], [-8.53, -0.17, 11.61], [-6.1, -0.3, 11.7], [-4.86, -2.29, 12.32], [-7.29, -2.29, 12.32], [-8.49, -4.28, 12.96], [-11.89, 1.57, 13.01], [-8.49, -0.96, 13.83], [-6.09, -2.48, 14.32], [-7.54, -5.0, 15.16], [-10.95, 0.84, 15.17], [-4.86, -1.16, 15.84], [-7.28, -1.16, 15.84], [-8.48, -3.15, 16.47], [-6.04, -3.29, 16.53], [-13.34, 0.19, 17.4], [-6.09, -1.34, 17.84], [-7.55, -3.87, 18.66], [-10.98, 1.85, 18.68], [-8.76, -5.89, 19.65], [-12.16, 0.01, 19.43], [-8.53, -2.21, 20.03], [-5.9, -2.25, 19.96], [-5.63, 3.51, 31.72], [-7.08, 5.0, 30.43], [-5.63, 3.51, 28.88], [-7.08, 5.01, 27.41], [-5.63, 3.52, 25.93], [-7.08, 4.95, 24.35], [-5.59, 3.37, 22.82], [-7.07, 5.06, 21.58], [-11.47, 0.51, 31.72], [-7.1, -3.98, 30.43], [-11.47, 0.51, 28.88], [-7.1, -3.98, 27.41], [-11.47, 0.49, 25.91], [-7.1, -3.95, 24.44], [-11.48, 0.59, 23.0], [-7.19, -4.18, 21.17], [-11.47, -2.48, 31.72], [-12.93, -0.99, 30.43], [-11.47, -2.48, 28.88], [-12.93, -0.98, 27.41], [-11.47, -2.47, 25.93], [-12.93, -1.02, 24.39], [-11.49, -2.57, 22.88], [-12.94, -0.87, 21.57], [-2.72, 0.51, 31.72], [-4.17, 2.01, 30.43], [-2.72, 0.51, 28.88], [-4.17, 2.01, 27.41], [-2.71, 0.48, 25.9], [-4.17, 2.03, 24.45], [-2.7, 0.59, 22.99], [-4.02, 1.83, 21.13], [-8.55, 0.51, 31.72], [-10.01, 2.01, 30.43], [-8.55, 0.51, 28.88], [-10.01, 2.01, 27.41], [-8.54, 0.51, 25.91], [-10.02, 2.04, 24.43], [-8.57, 0.61, 22.99], [-10.05, 1.86, 21.18], [-8.56, -2.48, 31.72], [-10.01, -0.99, 30.43], [-8.56, -2.48, 28.88], [-10.01, -0.98, 27.41], [-8.55, -2.46, 25.93], [-10.01, -1.0, 24.4], [-8.55, -2.55, 22.91], [-10.05, -0.93, 21.6], [-8.56, -5.48, 31.72], [-10.02, -3.98, 30.43], [-8.56, -5.48, 28.88], [-10.02, -3.98, 27.41], [-8.57, -5.5, 25.91], [-10.02, -3.96, 24.44], [-8.56, -5.4, 23.01], [-10.0, -4.08, 21.32], [-5.63, 0.51, 31.72], [-7.09, 2.01, 30.43], [-5.63, 0.51, 28.88], [-7.09, 2.01, 27.41], [-5.64, 0.5, 25.9], [-7.09, 2.04, 24.41], [-5.61, 0.65, 22.96], [-7.13, 1.91, 21.28], [-5.64, -2.48, 31.72], [-7.09, -0.99, 30.43], [-5.64, -2.48, 28.88], [-7.09, -0.98, 27.41], [-5.64, -2.46, 25.93], [-7.09, -1.0, 24.37], [-5.65, -2.63, 22.81], [-7.06, -0.89, 21.63], [-8.54, 3.51, 31.72], [-4.18, -0.99, 30.43], [-8.54, 3.51, 28.88], [-4.18, -0.98, 27.41], [-8.55, 3.52, 25.92], [-4.19, -1.01, 24.36], [-8.58, 3.39, 22.84], [-4.2, -0.88, 21.57]], "largest_force_eV_per_A": 0.022}, "run_times": ["structure search with the learned potential PET-MAD and D3 (176 atoms): 488 s on 16 vCPUs (AMD EPYC).", "r²SCAN+rVV10 relaxation of a slab in our DFT code, 7 runs (80 to 176 atoms): 60 to 816 s each on 16 vCPUs (AMD EPYC).", "r²SCAN+rVV10 single point of a slab in our DFT code, 3 runs (176 atoms): 333 to 417 s each on 60 vCPUs (Intel Xeon).", "r²SCAN+rVV10 single point of a slab in our DFT code, 4 runs (80 to 96 atoms): 95 to 177 s each on 16 vCPUs (AMD EPYC)."]}